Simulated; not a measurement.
{"formula": "Ca2YIn", "space_group": "P4mm", "property": "magnetic moments under pressure", "method": {"name": "r²SCAN, from cells of slightly less and more volume with the shape and atoms relaxed, at 0 K", "program": "dft", "known_error": "In our tests of r²SCAN on three strongly magnetic metals, the net moment's fall with pressure was within 12% of the measured one in two of them, but three times too small in YFe₂, and in 29 crystals whose d ln m/d ln V was 1 or more, another meta-GGA found no magnetic order in half, and typically differed by a factor of two in the rest."}, "caution": "The crystal's structure or ground state is in some doubt; see the notes after the results.", "values": {"log_moment_slope_with_log_volume": -0.27, "hydrostatic_bulk_modulus_GPa": 28.9}, "structure": {"cell": {"a": 3.734, "c": 9.735}, "sites": [["Ca", "1a", 0, 0, 0], ["Ca", "1b", 0.5, 0.5, 0.3143], ["Y", "1a", 0, 0, 0.5996], ["In", "1b", 0.5, 0.5, 0.7916]], "relaxed_in": "r²SCAN", "starting_structure": "a calculated one from the Alexandria database"}, "ground_state": {"method": "r²SCAN", "program": "dft", "energy_above_hull_meV_per_atom": 105, "magnetic_order": "ferromagnetic", "kind_of_order_is_decided_in_this_method": false}, "notes_on_the_results": {"notes": ["With 2% less and more volume (steps of 0.02 in ln V), and the shape and atoms relaxed, in the same magnetic order, the pressure changes by +0.60 and −0.56 GPa, which is a bulk modulus of 28.9 GPa. Each 1% of volume changes a by 0.35% and c by 0.30%.", "The integral of the spin density's size, which is 0.31 μB per atom, changes by +0.47% when squeezed and by −0.62% when stretched, so d ln m/d ln V is −0.27. The net moment changes by +0.011 and −0.014 μB per formula unit.", "The remaining notes are on the crystal's structure and ground state.", "The magnetic order is undecided, since an order that lay near or below parallel spins in rougher runs has no final run on this structure. DFT often gives a metal weak moments that the real one lacks, so this one's may not be real."]}, "run_times": {"this_property": ["r²SCAN relaxation in a fixed cell, 8 runs (8 atoms, 360 k-points, spin-polarised): from 31 s (2 steps) to 2.6 min (3 steps) on 16 vCPUs, summing to 14 min."]}}